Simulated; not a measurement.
{"formula": "Cs2NiAtO6", "space_group": "C2/m", "property": "orbital make-up of the electronic states", "method": {"name": "r²SCAN+U (U = 2.4 eV on Ni), with Löwdin's projections of the states", "program": "our DFT code", "known_error": "In our tests on eleven compounds of Cr to Ni, VASP's U, which acts on other orbitals than our DFT code's, gave the d states 1 to 9 points more of the valence edge, in one made the lowest empty state another band's, and moved the d states' centre up by up to 0.4 eV and the anion's p down by up to 0.6 in the five where those were compared, while another choice of orbitals often changes a share by 10 to 60% of itself."}, "notes": ["Our DFT code projects the states on free atoms' orbitals, made orthogonal by Löwdin's method, and our own script averages over energy, so counts and shares are approximate.", "A shell's centre is the mean energy of the middle 80% of its filled states, over all its element's atoms, and its marks are the means around their 10% and 90% points. Its count includes its share of the bonds, so a formally empty shell has one too.", "What a shell has below the lowest energy that is counted, as in the 2s bands of N, O and F, is left out, so its count can be short.", "Energies are from the valence-band top, and states are counted down to −12 eV, or −17 for Cs 5p. A shell may have gaps between its marks, so its centre is a mean and needn't be a level. Weight in a distant band can pull a mark far out, and the centre too.", "The U lowers the filled states of the shell that it acts on and raises the empty ones, so these figures depend on its size.", "The shares of the highest filled and the lowest empty state are means over any states that are degenerate with them. Those within 0.3 eV can differ, since a flatter band nearby can outweigh that state.", "The rest of the states lies in shells that aren't named, such as most elements' outer s, or in no orbital, as between the atoms. Most metals' empty p shells aren't projected on, so their neighbours' counts and shares take in part of that weight.", "The empty d shell of Cs isn't projected on, so the other atoms' shares take in part of that weight.", "These states are calculated without spin–orbit coupling, which would split At 6p and Cs 5p.", "The remaining notes are on the crystal's structure and ground state.", "Nearly all the compounds of At from which the hull is built are copies of like elements' compounds, so a missing competing phase is likelier than usual.", "Spin–orbit coupling, left out unless a result names it, is strong in At. In our r²SCAN tests it raised four astatides' formation energies by 0.2 eV per At atom, lowered KAtF₄'s by as much, and narrowed the astatides' gaps by up to 0.9 eV.", "In our tests on oxides, the gap in r²SCAN with a U missed measured ones by 0.5 eV on average, and was about as often too wide as too narrow.", "r²SCAN+U can choose the wrong magnetic order, or give one to a crystal that really has none.", "With a U, an order of the d orbitals can distort a crystal far more than it really does."], "caution": "The crystal's structure or ground state is in some doubt; see the notes after the results.", "values": {"filled_shells": {"Cs 5p": {"electrons_per_atom": 6.0, "centre_eV": -6.26, "lower_mark_eV": -6.6, "upper_mark_eV": -5.4}, "Ni 3d": {"electrons_per_atom": 8.1, "centre_eV": -3.21, "lower_mark_eV": -5.2, "upper_mark_eV": -1.1}, "At 6p": {"electrons_per_atom": 1.6, "centre_eV": -5.26, "lower_mark_eV": -6.5, "upper_mark_eV": -3.4}, "O 2p": {"electrons_per_atom": 4.9, "centre_eV": -2.05, "lower_mark_eV": -5.1, "upper_mark_eV": -0.5}}, "shares_within_0.3_eV_of_the_valence_band_top_percent": {"O 2p": 89, "Ni 3d": 9, "the rest": 2}, "shares_within_0.3_eV_of_the_conduction_band_bottom_percent": {"O 2p": 58, "Ni 3d": 38, "At 6p": 1, "the rest": 4}, "shares_of_the_highest_filled_state_percent": {"O 2p": 83, "Ni 3d": 15, "the rest": 2}, "shares_of_the_lowest_empty_state_percent": {"O 2p": 56, "Ni 3d": 38, "At 6p": 1, "the rest": 4}}, "structure": {"cell": {"a": 11.314, "b": 6.443, "c": 5.332, "beta": 91.67}, "sites": [["Cs", "4i", 0.3285, 0, 0.8118], ["Ni", "2a", 0, 0, 0], ["At", "2c", 0, 0, 0.5], ["O", "4i", 0.143, 0, 0.2962], ["O", "8j", 0.0599, 0.1989, 0.7704]], "relaxed_in": "r²SCAN+U (U = 2.4 eV on Ni)", "starting_structure": "a guess, made by putting other elements into another crystal's structure, with its cell estimated from like compounds, by learned potentials and a fit to DFT's volumes"}, "ground_state": {"method": "r²SCAN+U", "program": "our DFT code", "energy_above_hull_meV_per_atom": 142, "magnetic_order": "antiferromagnetic"}, "notes_on_the_results": {"notes": ["The highest energy at which Cs 5p holds most of the states is −5.83 eV, with no empty range between that and the next filled states.", "The remaining notes are on the crystal's structure and ground state.", "The crystal's relaxation began in space group P-3m1 with 10 atoms in the primitive cell, and didn't keep that symmetry.", "The electrons with a U may settle in several states, and this is the lowest that a search found in this cell."]}, "run_times": {"this_property": ["Our DFT code, r²SCAN+U single point with density of states (20 atoms, 5×5×5 k-mesh, 10×10×10 k-mesh for the density of states, spin-polarised): 3.3 min on 16 vCPUs (Intel Xeon)."]}}